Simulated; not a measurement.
{"formula": "As2O3", "space_group": "P2_1", "property": "band gap under pressure", "method": {"name": "r²SCAN+rVV10, from cells of slightly less and more volume with the shape and atoms relaxed, at 0 K", "program": "dft", "known_error": "In our tests of r²SCAN on nine mostly stiff crystals without moments, the gap's dE/d ln V was on average 1.0 eV from the measured one and its dE/dP 7 meV per GPa, though a soft crystal's error per GPa can be many times that."}, "notes": ["Its molecules, chains or layers are only weakly bound to one another, so the modulus, and any slope per GPa, is rough.", "The remaining notes are on the crystal's structure and ground state.", "The gap in r²SCAN+rVV10 is typically 20 to 30% too narrow, by our tests."], "caution": "The crystal's structure or ground state is in some doubt; see the notes after the results.", "values": {"gap_slope_with_pressure_meV_per_GPa": -106, "gap_slope_with_log_volume_eV": 1.8, "least_direct_gap_slope_with_log_volume_eV": 1.82, "hydrostatic_bulk_modulus_GPa": 17.0}, "measured": ["Measured on As2O3 (P21/c): bulk modulus 21 GPa (synchrotron powder diffraction in helium to 30 GPa)."], "structure": {"cell": {"a": 8.213, "b": 4.505, "c": 8.839, "beta": 102.72}, "sites": [["As", "2a", 0.0805, -0.0198, 0.1238], ["As", "2a", 0.1321, 0.4247, 0.5623], ["As", "2a", 0.368, 1.116, 0.9393], ["As", "2a", 0.4197, 0.5, 0.376], ["O", "2a", 0.0462, 0.7974, 0.9373], ["O", "2a", 0.0733, 0.8062, 0.5356], ["O", "2a", 0.2182, 0.3738, 0.3923], ["O", "2a", 0.2785, 0.1236, 0.1088], ["O", "2a", 0.4601, 0.6737, 0.5658], ["O", "2a", 0.4296, 0.4973, 0.9553]], "relaxed_in": "r²SCAN+rVV10", "starting_structure": "a calculated one from the Materials Project"}, "ground_state": {"method": "r²SCAN+rVV10", "program": "dft", "energy_above_hull_meV_per_atom": 11, "band_gap_eV": 3.5, "magnetic_order": "none"}, "notes_on_the_results": {"notes": ["With 2% less and more volume (steps of 0.02 in ln V), and the shape and atoms relaxed, the pressure changes by +0.37 and −0.31 GPa, which is a bulk modulus of 17.0 GPa. Each 1% of volume changes a by 0.01%, b by 0.25% and c by 0.67%, and the angles too.", "The r²SCAN+rVV10 gap changes by −34 meV when squeezed and by +38 meV when stretched, so dE/d ln V is 1.80 eV and dE/dP is −105.8 meV per GPa.", "The least direct gap changes by −33 meV when squeezed and by +40 meV when stretched, so its dE/d ln V is 1.82 eV and its dE/dP is −107.1 meV per GPa.", "The remaining notes are on the crystal's structure and ground state.", "The crystal's relaxation moved far from the starting structure.", "The crystal lies 11 meV per atom above another structure of this formula, a measured one (COD 9009693) in space group P2_1/c."]}, "run_times": {"this_property": ["r²SCAN+rVV10 relaxation in a fixed cell, 7 runs (20 atoms, 120 k-points): from 18 s (1 step) to 54 s (6 steps) on 16 vCPUs (AMD EPYC), summing to 5.0 min.", "r²SCAN+rVV10 single point with band energies, 3 runs (20 atoms, 32 k-points): from 8 s (bands at 47 k-points) to 19 s (bands at 63 k-points) on 16 vCPUs (AMD EPYC), summing to 46 s.", "Together these used 92 vCPU-minutes."]}}